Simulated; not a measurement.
{"formula": "Sc2ZnSi2", "space_group": "C2/m", "property": "optical response and colour of a metal", "method": {"name": "r²SCAN", "program": "dft", "known_error": "In our tests on 21 metals, its reflectance near 633 nm missed the measured one by 4 percentage points in the median, but by 19 to 28 in copper, TiN and AuAl₂, and in an earlier test by 38 in VN."}, "notes": ["The spectrum is that of independent particles, without local fields or spin–orbit coupling. The free electrons' damping isn't calculated, but taken as 0.1 eV. The transitions between bands are smeared by 0.1 eV, and their lifetimes, which would smooth peaks and dips, are left out.", "A reflectance is a flat surface's at normal incidence, and the colour is that of its mirror reflection in daylight. They and ε are means over polarisations. The film is free-standing and has that mean ε, and the sunlight is AM1.5G. The sphere is far smaller than the wavelength, and a value for a range is a mean over photon energy.", "The lowest plasmon is taken as the first energy at which ε₁ rises through zero with an ε₂ under 2, or under 5 if that zero is sharp. The strongest peak of energy loss can lie far higher. Over 8 eV ε₁ often grazes zero, so the plasmon can be many eV wide, and another zero could have counted. Its energy hasn't been tested against measurement."], "caution": "The crystal's structure or ground state is in some doubt; see the notes after the results.", "structure": {"cell": {"a": 10.073, "b": 4.006, "c": 9.531, "beta": 116.96}, "sites": [["Sc", "4i", 0.0039, 0, 0.1784], ["Sc", "4i", 0.1853, 0, 0.602], ["Zn", "4i", 0.2873, 0, 0.1568], ["Si", "4i", 0.3649, 0, 0.9314], ["Si", "4i", 0.4669, 0, 0.6062]], "relaxed_in": "r²SCAN", "starting_structure": "a calculated one, made by putting other elements into a structure from the Materials Project or the Crystallography Open Database and relaxing it with the learned potential PET-OMat"}, "values": {"unscreened_plasma_energy_of_free_electrons_eV": 2.7, "least_unscreened_plasma_energy_over_polarisations_eV": 2.54, "polarisation_of_plasmon_and_onset": "in the direction in which the crystal conducts best", "lowest_plasmon_eV": 15.88, "interband_onset_eV": null, "reflectance_percent": {"450 nm": 49, "550 nm": 48, "633 nm": 48, "650 nm": 48}, "permittivity_at_633_nm": {"ε1": 5.9, "ε2": 18}, "interband_ε2": {"0.5 eV": 75, "0.75 eV": 44, "1 eV": 31, "1.25 eV": 20, "1.5 eV": 18, "2 eV": 18, "3 eV": 15, "5 eV": 11}, "colour_CIELAB": {"L*": 75, "a*": 0, "b*": -1, "C*": 1}, "sunlight_absorbed_by_an_opaque_piece_percent": 47, "daylight_through_a_10_nm_film_percent": 25, "width_of_hyperbolic_range_eV": 0.0, "absorption_of_a_small_sphere_in_water_um2_per_um3": {"400 to 700 nm": 13, "700 to 1350 nm": 6.2}, "mean_interband_ε2_from_800_to_2500_nm": 34}, "ground_state": {"method": "r²SCAN", "program": "dft", "energy_above_hull_meV_per_atom": 40, "magnetic_order": "none"}, "notes_on_the_results": {"notes": ["The free electrons' plasma energy is 2.70 eV (2.9 at 46° from c, 2.6 along b and 2.5 at 19° from a). The plasmon is given for light polarised in the direction in which the crystal conducts best. That polarisation's ε₁ first rises through zero at 0.32 eV, but with an ε₂ of 142 that is too damped to count as a plasmon. The lowest zero that is sharp, or has little loss, is the plasmon at 15.88 eV.", "For light polarised in the direction in which the crystal conducts best, the ε₂ of the transitions between bands is already over 1 at 0.3 eV, the lowest energy that is looked at, so no onset is given. A clear window, in which it stays under 1 just above the plasmon, is looked for only where the plasmon lies under 5 eV.", "At 633 nm, depending on the polarisation, the reflectance runs from 45 to 53%, a contrast of 8 points.", "The absorption of a small sphere of it in water has no strong, clear peak between 0.5 and 5 eV, but rises to 46 μm² per μm³ by 5 eV. The sphere's plasmon needs ε₁ near −3.5 and a small ε₂.", "From 2.51 eV to 5.03 eV, ε₁ is negative for one polarisation and positive for another, and that is the widest of several such stretches. But to count as hyperbolic it has to be larger in size than ε₂ in both, and no such range is 0.05 eV wide. Within that stretch it comes nearest at 3.00 eV, where ε is −3.3 + 14i nearly perpendicular to the bc plane and 4.1 + 17i along b.", "The remaining notes are on the crystal's structure and ground state.", "Another structure of this formula, one from OQMD in space group P4/mbm, lies 35 meV per atom below the crystal."]}, "run_times": {"this_property": ["r²SCAN single point with independent-particle optics (10 atoms, 450 k-points, 114 bands, k·p interpolation between the k-points): 47 s on 16 vCPUs (Intel Xeon)."]}}